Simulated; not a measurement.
{"formula": "BaGeF6", "space_group": "R-3m", "property": "point defect", "of": {"defect": "Pm on Ba's site"}, "method": {"name": "HSE06 supercell at one k-point, with the atoms held where r²SCAN left them after a search in PBEsol, and corrected for its size, with the 4f electrons of Pm held in the core, as many as Pm³⁺ has", "program": "VASP 6.6.1, with our DFT code for the band gap and the permittivities, and pydefect 0.10.1 for the correction", "known_error": "This sort of defect wasn't checked systematically, but donors' levels deeper than 0.1 eV were 0.3 eV from measured ones on average, and anion vacancies' 0.5 eV; any level at which the 4f shell of Pm gains or loses an electron is missing, and so is any charge that needs one."}, "notes": ["Charges from +1 to −1 were calculated, in a supercell of 64 atoms whose images lie 9.7 Å apart. There, at one mean-value k-point, away from Γ, VASP relaxed twelve defect structures with PBEsol, and then, with r²SCAN, the best at each charge that the defect held. A relaxation stops, often at its first step in the second functional, once it is predicted to gain under 4 meV more in the first or 8 meV in the second, and that gain is counted. One that runs out of steps may have up to 50 meV left. The size correction (after Kumagai and Oba) uses a static permittivity of 7.4 to 7.7 by axis.", "The 4f electrons of Pm are held in the core, so any band edge, level or trapping that they would bring is left out.", "This Pm has its usual valence at a charge of +1, so at −1 the last electrons may be trapped on the host's atoms beside it. Only the nearest neighbours are listed, so longer bonds may be left out.", "The remaining notes are on the crystal's structure and ground state.", "The gap of a halide in r²SCAN is typically 25 to 35% too narrow, by our tests."], "caution": "Some of these results are doubtful; see the notes after them.", "structure": {"cell": {"a": 7.341, "c": 7.107}, "sites": [["Ba", "3a", 0, 0, 0], ["Ge", "3b", 0, 0, 0.5], ["F", "18h", 0.1137, 0.8863, 0.6515]], "relaxed_in": "r²SCAN", "starting_structure": "a measured one from the Crystallography Open Database"}, "values": {"host_band_gap_eV": 8.56, "stable_charges": [1, -1], "transition_levels": [{"charges": "+1/-1", "above_valence_band_eV": 6.13, "below_conduction_band_eV": 2.44}]}, "ground_state": {"method": "r²SCAN", "program": "our DFT code", "energy_above_hull_meV_per_atom": 0, "magnetic_order": "none"}, "notes_on_the_results": {"notes": ["VASP then ran HSE06 on three of the defect's structures and on the perfect cell, with the atoms held. Those are the states that were stable in r²SCAN or might become so, and the hybrid hasn't tested any other charge. The valence-band top is the perfect cell's highest level, moved by r²SCAN's step from its k-point to the true top, and the gap of 8.6 eV is HSE06's by our DFT code.", "As the Fermi level rises through the gap, the defect's charge goes from +1 to −1. (+1/−1) lies 6.13 eV above the valence-band top and 2.44 eV below the conduction-band bottom. It takes more than one electron at once (negative U), and there the charge 0 lies 0.77 eV higher.", "Counting from the valence-band top, the study from r²SCAN's energies, in the same gap, has (+1/0) at 5.79 eV; (0/−1) unsettled at 6.62 eV. That study's energy at a charge of 0 isn't plain r²SCAN's, whose self-interaction tends to spread a carrier. The trapped electron's energy is taken from its orbital, as calculated in the same structure without that carrier. Not all of that study's levels are settled.", "At a charge of +1, it has 12 F at 2.46 to 2.88 Å, where Ba had 12 F at 2.79 to 2.87 Å. At a charge of −1, it has 12 F at 2.21 to 3.04 Å, where Ba had 12 F at 2.79 to 2.87 Å, and lies 0.3 Å off the site, and 3 F atoms have moved 0.6 to 0.7 Å towards the defect's site.", "With self-interaction taken out, the study in r²SCAN traps an electron 2.78 eV from the conduction-band bottom, at a charge of 0. Methods can differ by half an eV or more on such a carrier, even on one structure.", "HSE06 often makes so wide a gap too narrow, by a few tenths of an eV or, in the widest, by over 2 eV, so levels may lie further from one edge or both than is given, and one just inside the true gap may be missed."]}, "run_times": {"this_property": ["Our DFT code, r²SCAN single point (8 atoms, 100 k-points): 8 s on 4 vCPUs (AMD EPYC).", "Our DFT code, HSE06 single point (8 atoms, 54 k-points): 12 s on 16 vCPUs (AMD EPYC).", "Our DFT code, r²SCAN single point with band energies (8 atoms, 160 k-points, bands at 4 k-points): 9 s on 4 vCPUs (AMD EPYC).", "Our DFT code, r²SCAN DFPT Γ-point phonons, permittivity and Born charges with their ground state (8 atoms, 100 k-points, further k-points of its own for the field's response): 12 s on 16 vCPUs (AMD EPYC).", "pydefect, finite-size charge corrections, 18 runs: 2 to 4 s each on 4 vCPUs (AMD EPYC), summing to 52 s.", "Its runs, timed or not, include those on the perfect crystal, and the semilocal search for the defect's structures."]}}